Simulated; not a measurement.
{"formula": "Pd2TaAl", "space_group": "P4/mmm", "property": "optical response and colour of a metal", "method": {"name": "r²SCAN", "program": "dft", "known_error": "In our tests on 21 metals, its reflectance near 633 nm missed the measured one by 4 percentage points in the median, but by 19 to 28 in copper, TiN and AuAl₂, and in an earlier test by 38 in VN."}, "notes": ["The spectrum is that of independent particles, without local fields or spin–orbit coupling. The free electrons' damping isn't calculated, but taken as 0.1 eV. The transitions between bands are smeared by 0.1 eV, and their lifetimes, which would smooth peaks and dips, are left out.", "A reflectance is a flat surface's at normal incidence, and the colour is that of its mirror reflection in daylight. They and ε are means over polarisations. The film is free-standing and has that mean ε, and the sunlight is AM1.5G. The sphere is far smaller than the wavelength, and a value for a range is a mean over photon energy. The dip is the lowest clear local minimum from 390 to 750 nm, and its place is only rough.", "The lowest plasmon is taken as the first energy at which ε₁ rises through zero with an ε₂ under 2, or under 5 if that zero is sharp. The strongest peak of energy loss can lie far higher. Over 8 eV ε₁ often grazes zero, so the plasmon can be many eV wide, and another zero could have counted. Its energy hasn't been tested against measurement."], "structure": {"cell": {"a": 2.886, "c": 7.234}, "sites": [["Pd", "2g", 0, 0, 0.2779], ["Ta", "1c", 0.5, 0.5, 0], ["Al", "1d", 0.5, 0.5, 0.5]], "relaxed_in": "r²SCAN", "starting_structure": "a calculated one from the Alexandria database"}, "values": {"unscreened_plasma_energy_of_free_electrons_eV": 6.29, "least_unscreened_plasma_energy_over_polarisations_eV": 5.65, "polarisation_of_plasmon_and_onset": "across c", "lowest_plasmon_eV": 17.39, "interband_onset_eV": null, "reflectance_percent": {"450 nm": 36, "550 nm": 52, "633 nm": 60, "650 nm": 60}, "permittivity_at_633_nm": {"ε1": -6.7, "ε2": 13}, "dip_in_reflectance": {"wavelength_nm": 420, "reflectance_percent": 34}, "interband_ε2": {"0.5 eV": 53, "0.75 eV": 37, "1 eV": 22, "1.25 eV": 19, "1.5 eV": 16, "2 eV": 12, "3 eV": 8.5, "5 eV": 11}, "plasmonic_quality_−ε1/ε2_at_633_nm": 0.52, "colour_CIELAB": {"L*": 77, "a*": 2, "b*": 17, "C*": 17}, "sunlight_absorbed_by_an_opaque_piece_percent": 37, "daylight_through_a_10_nm_film_percent": 39, "width_of_hyperbolic_range_eV": 0.0, "absorption_of_a_small_sphere_in_water_um2_per_um3": {"400 to 700 nm": 23, "700 to 1350 nm": 5.5}, "mean_interband_ε2_from_800_to_2500_nm": 27}, "ground_state": {"method": "r²SCAN", "program": "dft", "energy_above_hull_meV_per_atom": 64, "magnetic_order": "none"}, "notes_on_the_results": {"notes": ["The free electrons' plasma energy is 6.29 eV (6.6 across c and 5.7 along c). The plasmon is given for light polarised across c, where the crystal conducts best. That polarisation's ε₁ first rises through zero at 2.59 eV, but with an ε₂ of 8.2 that is too damped to count as a plasmon. The lowest zero that is sharp, or has little loss, is the plasmon at 17.39 eV.", "Up to 8 eV, the mean ε₂ of the transitions between bands has a local peak of 13 at 3.6 eV. For light polarised across c, the ε₂ of the transitions between bands is already over 1 at 0.3 eV, the lowest energy that is looked at, so no onset is given. A clear window, in which it stays under 1 just above the plasmon, is looked for only where the plasmon lies under 5 eV.", "At 633 nm, depending on the polarisation, it reflects 61% across c and 58% along c, a contrast of 3 points.", "Between 0.5 and 5 eV, a small sphere of it in water absorbs with its most prominent peak at 2.58 eV, where its cross-section for each volume is 28 μm² per μm³ and ε is −0.06 + 8.2i for the polarisation that absorbs most. By 5 eV that cross-section has risen further, to 41. The sphere's plasmon needs ε₁ near −3.5 and a small ε₂.", "From 5.96 eV to 6.69 eV, ε₁ is negative for one polarisation and positive for another, and that is the widest of several such stretches. But to count as hyperbolic it has to be larger in size than ε₂ in both, and no such range is 0.05 eV wide. Within that stretch it comes nearest at 6.44 eV, where ε is −2.1 + 7.4i across c and 1.3 + 7.9i along c."]}, "run_times": {"this_property": ["r²SCAN single point with independent-particle optics (4 atoms, 968 k-points, 484-point k-mesh for the optics, 63 bands, k·p interpolation between the k-points): 33 s on 4 vCPUs (AMD EPYC)."]}}